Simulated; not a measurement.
{"formula": "Cs2MoSCl5", "space_group": "I4mm", "property": "electric field gradients and quadrupole couplings", "method": {"name": "r²SCAN+U+rVV10 (U = 2.7 eV on Mo)", "program": "dft", "known_error": "In our tests on 74 crystals, none a known magnet or with a U, 83 quadrupole couplings lay typically 10% from the measured ones, but small ones can be far off, and in four salts with nearly degenerate d orbitals Fe's Mössbauer splittings were mostly 1.6 to 3 times too large."}, "notes": ["The gradients are for atoms at rest. Vzz is the tensor's principal value of largest size. A coupling is the size of eQVzz/h, for the isotope's tabulated quadrupole moment Q (Stone, IAEA, INDC(NDS)-0833, 2021). A site's number counts its element's sites in the structure's order.", "The gradients are those of the magnetic state, whose order, uneven filling of the orbitals or slight distortion can give a site a gradient or an asymmetry that the structure's symmetry forbids. Where it makes a site's atoms differ, the largest is given. An NQR line leaves out the hyperfine field of that order, which would split it.", "The remaining notes are on the crystal's structure and ground state.", "r²SCAN+U+rVV10 can choose the wrong magnetic order, or give one to a crystal that really has none."], "caution": "The crystal's structure or ground state is in some doubt; see the notes after the results.", "structure": {"cell": {"a": 7.353, "c": 9.721}, "sites": [["Cs", "4b", 0, 0.5, 0], ["Mo", "2a", 0, 0, 0.2266], ["S", "2a", 0, 0, 0.0054], ["Cl", "2a", 0, 0, 0.4844], ["Cl", "8c", 0.2326, 0.2326, 0.25]], "relaxed_in": "r²SCAN+U+rVV10 (U = 2.7 eV on Mo)", "starting_structure": "a calculated one from the Alexandria database"}, "values": {"sites": {"Cs": {"Vzz_1e21_V_per_m2": 3.82, "asymmetry": 0.24, "isotope": "133Cs", "quadrupole_coupling_size_MHz": 0.317, "highest_NQR_line_MHz": 0.067}, "Mo": {"Vzz_1e21_V_per_m2": -1.23, "asymmetry": 0.03, "isotope": "95Mo", "quadrupole_coupling_size_MHz": 0.652, "highest_NQR_line_MHz": 0.196}, "S": {"Vzz_1e21_V_per_m2": -9.43, "asymmetry": 0.01, "isotope": "33S", "quadrupole_coupling_size_MHz": 15.8, "highest_NQR_line_MHz": 7.91}, "Cl1": {"Vzz_1e21_V_per_m2": 8.25, "asymmetry": 0.0, "Vzz_axis": "along c (towards a neighbouring Mo)", "isotope": "35Cl", "quadrupole_coupling_size_MHz": 16.3, "highest_NQR_line_MHz": 8.15}, "Cl2": {"Vzz_1e21_V_per_m2": 13.5, "asymmetry": 0.04, "Vzz_axis": "towards a neighbouring Mo", "isotope": "35Cl", "quadrupole_coupling_size_MHz": 26.7, "highest_NQR_line_MHz": 13.3}}}, "ground_state": {"method": "r²SCAN+U+rVV10", "program": "dft", "energy_above_hull_meV_per_atom": 121, "magnetic_order": "antiferromagnetic", "kind_of_order_is_decided_in_this_method": false}, "notes_on_the_results": {"notes": ["By Löwdin's projections, Cl1's p orbital along the axis of Vzz holds 1.74 electrons, and the two across it 1.84 each on average; Cl2's p orbital along the axis of Vzz holds 1.66 electrons, and the two across it 1.85 each on average. These counts move charge from anions to cations, so they compare only between sites with like neighbours, and to about 0.03 electron. In our tests an imbalance of under 0.2 electron followed the gradient poorly.", "The remaining notes are on the crystal's structure and ground state.", "The magnetic order is undecided, since the lowest states are too close to rank with confidence.", "The gap depends on the order: in r²SCAN+U+rVV10 and on the same k-points, another state, with a net moment of 1.0 μB per formula unit, has a gap that is 0.16 eV narrower.", "The electrons with a U may settle in several states, and this is the lowest that a search found in this cell.", "The gap in r²SCAN+U+rVV10 may be too narrow, but a U on Mo or W can also open a gap in a crystal that is really a metal."]}, "run_times": {"this_property": ["r²SCAN+U+rVV10 single point with electric field gradients (18 atoms, 72 k-points, spin-polarised): 51 s on 16 vCPUs (Intel Xeon).", "r²SCAN+U+rVV10 single point (18 atoms, 72 k-points, spin-polarised): 1.9 min on 16 vCPUs (Intel Xeon).", "Together these used 45 vCPU-minutes."]}}